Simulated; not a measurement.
{"formula": "SrLa3Al2", "space_group": "Pmc2_1", "property": "optical response and colour of a metal", "method": {"name": "r²SCAN", "program": "dft", "known_error": "In our tests on 21 metals, its reflectance near 633 nm missed the measured one by 4 percentage points in the median, but by 19 to 28 in copper, TiN and AuAl₂, and in an earlier test by 38 in VN."}, "notes": ["The spectrum is that of independent particles, without local fields or spin–orbit coupling. The free electrons' damping isn't calculated, but taken as 0.1 eV. The transitions between bands are smeared by 0.1 eV, and their lifetimes, which would smooth peaks and dips, are left out.", "A reflectance is a flat surface's at normal incidence, and the colour is that of its mirror reflection in daylight. They and ε are means over polarisations. The film is free-standing and has that mean ε, and the sunlight is AM1.5G. The sphere is far smaller than the wavelength, and a value for a range is a mean over photon energy.", "r²SCAN misplaces the f levels of La, so the transitions from or to them are unreliable.", "The lowest plasmon is taken as the first energy at which ε₁ rises through zero with an ε₂ under 2, or under 5 if that zero is sharp. The strongest peak of energy loss can lie far higher. Over 8 eV ε₁ often grazes zero, so the plasmon can be many eV wide, and another zero could have counted. Its energy hasn't been tested against measurement."], "structure": {"cell": {"a": 5.488, "b": 9.752, "c": 7.12}, "sites": [["Sr", "2a", 0, 0.0296, 0], ["La", "2a", 0, 0.3345, 0.2834], ["La", "2b", 0.5, 0.1715, 0.7261], ["La", "2b", 0.5, 0.4639, 0.0059], ["Al", "2a", 0, 0.341, 0.7668], ["Al", "2b", 0.5, 0.1622, 0.2454]], "relaxed_in": "r²SCAN", "starting_structure": "a guess, made by putting other elements into a known structure and scaling its cell"}, "values": {"unscreened_plasma_energy_of_free_electrons_eV": 1.92, "least_unscreened_plasma_energy_over_polarisations_eV": 1.71, "polarisation_of_plasmon_and_onset": "along c", "lowest_plasmon_eV": 11.4, "interband_onset_eV": null, "reflectance_percent": {"450 nm": 58, "550 nm": 59, "633 nm": 58, "650 nm": 58}, "permittivity_at_633_nm": {"ε1": -3.7, "ε2": 21}, "interband_ε2": {"0.5 eV": 47, "0.75 eV": 37, "1 eV": 38, "1.25 eV": 34, "1.5 eV": 31, "2 eV": 21, "3 eV": 9.3, "5 eV": 4.7}, "plasmonic_quality_−ε1/ε2_at_633_nm": 0.17, "colour_CIELAB": {"L*": 81, "a*": -2, "b*": 1, "C*": 2}, "sunlight_absorbed_by_an_opaque_piece_percent": 41, "daylight_through_a_10_nm_film_percent": 22, "width_of_hyperbolic_range_eV": 0.0, "absorption_of_a_small_sphere_in_water_um2_per_um3": {"400 to 700 nm": 19, "700 to 1350 nm": 4.5}, "mean_interband_ε2_from_800_to_2500_nm": 37}, "ground_state": {"method": "r²SCAN", "program": "dft", "energy_above_hull_meV_per_atom": 63, "magnetic_order": "none"}, "notes_on_the_results": {"notes": ["The free electrons' plasma energy is 1.92 eV (1.7 along a, 1.7 along b and 2.3 along c). The plasmon is given for light polarised along c, where the crystal conducts best. That polarisation's ε₁ first rises through zero at 0.70 eV, but with an ε₂ of 31 that is too damped to count as a plasmon. The lowest zero that is sharp, or has little loss, is the plasmon at 11.40 eV.", "For light polarised along c, the ε₂ of the transitions between bands is already over 1 at 0.3 eV, the lowest energy that is looked at, so no onset is given. A clear window, in which it stays under 1 just above the plasmon, is looked for only where the plasmon lies under 5 eV.", "At 633 nm, depending on the polarisation, it reflects 58% along a, 61% along b and 55% along c, a contrast of 5 points by the unrounded values.", "The absorption of a small sphere of it in water has no strong, clear peak between 0.5 and 5 eV, but rises to 103 μm² per μm³ by 5 eV. The sphere's plasmon needs ε₁ near −3.5 and a small ε₂.", "From 0.3 eV, the lowest energy that is looked at, to 0.69 eV, ε₁ is negative for one polarisation and positive for another, and that is the widest of several such stretches. But to count as hyperbolic it has to be larger in size than ε₂ in both, and no such range is 0.05 eV wide. Within that stretch it comes nearest at 0.48 eV, where ε is 17 + 47i along a, 21 + 53i along b and −11 + 55i along c."]}, "run_times": {"this_property": ["r²SCAN single point with independent-particle optics (12 atoms, 144 k-points, 36-point k-mesh for the optics, 235 bands, k·p interpolation between the k-points): 2.7 min on 4 vCPUs (AMD EPYC)."]}}